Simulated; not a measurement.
{"formula": "Zr3Ni4Bi2Sb2", "space_group": "I-42m", "property": "electronic permittivity and Born charges", "method": {"name": "HSE06 perturbation theory, with the ions held, on the structure from r²SCAN", "program": "dft", "known_error": "In our tests of HSE06 on 19 crystals without moments, the electronic permittivity was typically 2% from the measured one, and at worst 35% too low."}, "notes": ["The structure's stability wasn't tested in HSE06.", "The values leave out spin–orbit coupling.", "The remaining notes are on the crystal's structure and ground state.", "Without spin–orbit coupling, the gap in r²SCAN of a compound of Pb, Bi or Po can be far wider than the real one, as it is in PbTe and Bi₂Te₃."], "caution": "Some of these results are doubtful; see the notes after them.", "values": {"electronic_permittivity": null, "refractive_index": null, "principal_refractive_indices": null, "birefringence": null, "reflectance_below_the_gap": null, "electronic_polarisability_Å3_per_formula_unit": null, "electronic_permittivity_tensor": null, "born_charges_e": null}, "structure": {"cell": {"a": 6.12, "c": 12.205}, "sites": [["Zr", "2a", 0, 0, 0], ["Zr", "4d", 0, 0.5, 0.25], ["Ni", "8i", 0.2379, 0.2379, 0.1334], ["Bi", "4c", 0, 0.5, 0], ["Sb", "4e", 0, 0, 0.2619]], "relaxed_in": "r²SCAN", "starting_structure": "a calculated one from the Open Quantum Materials Database"}, "ground_state": {"method": "r²SCAN", "program": "dft", "energy_above_hull_meV_per_atom": 0, "magnetic_order": "none"}, "notes_on_the_results": {"notes": ["Those differ slightly, which adds to the error of any difference between the runs, and can by itself fail a check.", "The numbers that follow are only as calculated, and are too unsure to count as results. The response to a field didn't converge with the k-points of our usual mesh, and no finer one was run.", "Electronic permittivity ε∞, with the ions held: 16.93 in the plane of a and b and 17.02 along c, with a mean of 16.96. Well below the gap and above the vibrations, the mean gives a refractive index of 4.119, and the birefringence is 0.011, with the higher index for a field along c.", "Born charges in e, as means over directions: Zr1 +2.76 (principal values +2.09, +3.10 and +3.10), Zr2 +2.75 (principal values +2.59, +2.59 and +3.06), Ni −2.88 (principal values −3.14, −3.14 and −2.36), Bi +0.63 (principal values +0.24, +0.36 and +1.29), Sb +1.00 (principal values +0.78, +0.90 and +1.32).", "Where the gap without exact exchange is narrow or closed, as it is here, HSE06's electronic permittivity can be far off."]}, "run_times": {"this_property": ["HSE06 single point (11 atoms, 32 k-points): 30 s on 16 vCPUs (Intel Xeon).", "HSE06 DFPT permittivity and Born charges with their ground state (11 atoms, 32 k-points): 16 min on 16 vCPUs (AMD EPYC).", "r²SCAN DFPT permittivity and Born charges with their ground state (11 atoms, 32 k-points): 9.2 min on 4 vCPUs (Intel Xeon).", "r²SCAN DFPT permittivity and Born charges with their ground state (11 atoms, 5×5×5 k-mesh, further k-points of its own for the field's response): 46 s on 16 vCPUs (AMD EPYC).", "Together these used 5.3 vCPU-hours."]}}